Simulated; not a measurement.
{"formula": "MgNi3C", "space_group": "Pm-3m", "property": "relaxed structure and ground state", "method": {"name": "r²SCANh", "program": "dft", "in_general": "The crystal is relaxed with density functional theory in a plane-wave PAW code, using r²SCANh, a hybrid of r²SCAN with a tenth of exact exchange, with spin. DFT starts from a learned potential's guess (PET-MAD or PET-OMat) where that lies near the starting structure, and from the starting structure too where the guess goes far. A few collinear magnetic orders are tried wherever a moment survives, and the relaxation keeps the starting symmetry unless such an order lowers it. All this is at 0 K, for perfectly ordered crystals, without zero-point energy, spin–orbit coupling, a Hubbard U or long-range dispersion forces. Here r²SCAN relaxes each crystal first and searches its magnetic orders. r²SCANh then relaxes it again on a coarser k-mesh, and its energy is corrected to the usual mesh by the change that r²SCAN shows between the two. That leaves an error of about 2 meV per atom in an insulator, and up to 20 in a metal. Where both functionals give a crystal no moments and a gap of over 0.15 eV, and r²SCAN shows that the coarser mesh displaces its structure, that is corrected in the same way.", "caveats": ["Elemental Ni's magnetic order and energy are in doubt, since its d orbitals have several states. In our tests in HSE06, a ferromagnet of lower symmetry lay 0.05 eV per atom below the cubic one that was compared."]}, "notes": ["r²SCANh began from r²SCAN's result, and ran on a coarser k-mesh. Its energy is corrected to the usual mesh by the change that r²SCAN shows between the two, which in a metal leaves it uncertain by 5 to 20 meV per atom.", "Elemental Ni's magnetic order and energy are in doubt, since its d orbitals have several states. In our tests in HSE06, a ferromagnet of lower symmetry lay 0.05 eV per atom below the cubic one that was compared."], "values": {"volume_Å3_per_atom": 10.72, "density_g_per_cm3": 6.58, "formation_energy_eV_per_atom": -0.109, "band_gap_eV": 0.0, "magnetic_order": "ferromagnetic", "net_spin_moment_μB_per_formula_unit": 0.87, "largest_atomic_spin_moment_μB": 0.26}, "structure": {"cell": {"a": 3.77}, "sites": [["Mg", "1a", 0, 0, 0], ["Ni", "3c", 0, 0.5, 0.5], ["C", "1b", 0.5, 0.5, 0.5]], "relaxed_in": "r²SCANh", "starting_structure": "a calculated one from the Materials Project", "before_relaxation": {"space_group": "Pm-3m", "cell": {"a": 3.784}, "sites": [["Mg", "1a", 0, 0, 0], ["Ni", "3c", 0, 0.5, 0.5], ["C", "1b", 0.5, 0.5, 0.5]]}}, "notes_on_the_results": {"notes": ["Relaxed MgNi₃C: space group Pm-3m, 5 atoms in the primitive cell, 10.72 Å³ per atom, 6.58 g/cm³", "Neighbours: Mg has 12 Ni at 2.67 Å [cuboctahedron]. Ni has 2 C at 1.89 Å (180° apart), 4 Mg at 2.67 Å and 8 Ni at 2.67 Å. C has 6 Ni at 1.89 Å [CNi₆ octahedron]. The shortest Mg–Mg distance is 3.77 Å.", "Formation energy: −0.109 eV per atom, from hcp Mg (space group P6_3/mmc), ferromagnetic fcc Ni (space group Fm-3m) and graphite (space group P6_3/mmc).", "Magnetism: ferromagnetic, with a net moment of 0.87 μB per formula unit (μ₀M = 0.190 T). The moments within atomic spheres, whose radii are about 0.4 of each atom's shortest bond and so grow with it, are Ni 0.26, C 0.09 μB. This order is the lowest that a search in r²SCAN found from seven collinear starts. In r²SCAN itself, the best order with opposed spins lies 1.3 meV per Ni above parallel spins.", "r²SCAN had relaxed the crystal to 10.83 Å³ per atom.", "Band gap (r²SCANh): none, so it is a metal."]}, "run_times": {"this_calculation": ["r²SCAN single point, 16 runs: from 3 s (5 atoms, 256 k-points) to 38 s (10 atoms, 432 k-points, spin-polarised, light settings) on 4 vCPUs, summing to 3.0 min.", "r²SCAN relaxation (5 atoms, 686 k-points, spin-polarised, 5 steps): 7 s on 4 vCPUs (AMD EPYC).", "r²SCANh single point, 2 runs (5 atoms, 256 k-points): 9 s and 16 s (spin-polarised) on 16 vCPUs (AMD EPYC).", "r²SCANh relaxation, 2 runs (5 atoms, 256 k-points, 4 steps): 34 s and 63 s (spin-polarised) on 16 vCPUs (AMD EPYC).", "Together these used 45 vCPU-minutes."]}}